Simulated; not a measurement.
{"formula": "Cu3Ru4O12", "space_group": "Im-3", "property": "plasma frequency and Fermi velocity", "method": {"name": "r²SCAN+U (U = 3 eV on Cu)", "program": "The DFT code and BoltzTraP2 26.3.1", "known_error": "In our tests on 28 metals, its plasma frequencies missed the measured ones by 13% in the median and were mostly too high, most of all in the magnets Fe and FeSn, at 1.7 and 2.6 times the measured."}, "notes": ["BoltzTraP2 interpolated the bands from 159 irreducible k-points. The sums over the Fermi surface are at 300 K, without spin–orbit coupling. The plasma frequency is Drude's, unscreened. All electrons are taken to have one mean free path λ, which isn't calculated. Correlations that make electrons heavier are left out.", "These figures depend on the U, and this method can leave a real Mott insulator metallic.", "These are the figures of the magnetic order that is given, and can change much with that order.", "The remaining notes are on the crystal's structure and ground state.", "r²SCAN+U can choose the wrong magnetic order, or give one to a crystal that really has none."], "caution": "The crystal's structure or ground state is in some doubt; see the notes after the results.", "values": {"plasma_frequency_eV": 2.98, "rms_fermi_velocity_1e5_m_per_s": 3.8, "resistivity_times_mean_free_path_1e-16_ohm_m2": 21.8, "spin_polarisation_of_current_percent": -100}, "structure": {"cell": {"a": 7.357}, "sites": [["Cu", "6b", 0, 0.5, 0.5], ["Ru", "8c", 0.25, 0.25, 0.25], ["O", "24g", 0, 0.1811, 0.3134]], "relaxed_in": "r²SCAN+U (U = 3 eV on Cu)", "starting_structure": "a calculated one from the Alexandria database"}, "ground_state": {"method": "r²SCAN+U", "program": "dft", "energy_above_hull_meV_per_atom": 0, "magnetic_order": "ferrimagnetic"}, "notes_on_the_results": {"notes": ["The mean plasma frequency is 0.01 eV for the majority spin and 2.98 eV for the minority spin, which add in squares. In these sums the two spins have 0.00 and 0.25 states per eV and atom. With one relaxation time, the current's spin polarisation is 100%, in favour of the minority spin.", "The remaining notes are on the crystal's structure and ground state.", "The crystal comes out as a metal with its U, which suits insulators: a U favours moments, and an order of charges or orbitals that would open a gap can be missed.", "The ground state leaves out spin–orbit coupling, which is strong on Ru, and can change or remove the moments, and with them the order and any gap."]}, "run_times": {"this_property": ["r²SCAN+U single point with band energies, 5 runs (19 atoms, 8×8×8 k-mesh, spin-polarised): from 16 s (bands at 35 k-points) to 47 s (bands at 320 k-points) on 16 vCPUs (AMD EPYC), summing to 2.5 min.", "BoltzTraP2, band interpolation and Boltzmann transport, 3 runs (19 atoms): from 6 s (10 bands, 35 irreducible k-points) to 7 s (11 bands, 159 irreducible k-points) on 4 vCPUs (AMD EPYC), summing to 19 s.", "Together these used 42 vCPU-minutes."]}}